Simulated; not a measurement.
{"formula": "La6NTe5", "space_group": "C2/m", "property": "relaxed structure and formation energy", "method": {"name": "r²SCAN+rVV10", "program": "dft"}, "notes": ["A learned potential took the relaxation's first steps, and DFT finished it. No distortion of lower symmetry was looked for, except any that an order of spins or orbitals brings, so the crystal may be unstable against one.", "The values with spin–orbit coupling rest on a further run, with no atom moved. All the others leave it out.", "The hull is built from a list of measured and predicted phases of these elements, in the same method. Most of those were relaxed by a learned potential and then loosely by DFT, which in a few left the potential's cell as it was.", "The states at the Fermi level are averaged over about 0.1 eV.", "A label such as La1 counts that element's sites, in the structure's order.", "The formation energy is relative to double hcp La, N₂ molecules and trigonal Te.", "Our list of phases has no other structure of this formula, so none was compared."], "values": {"formation_energy_eV_per_atom": -1.72, "energy_above_hull_meV_per_atom": 93, "cohesive_energy_eV_per_atom": 5.28, "band_gap_eV": 0.0, "states_at_fermi_level_per_eV_per_atom": 0.65, "unenhanced_sommerfeld_coefficient_mJ_per_K2_per_mol_of_atoms": 1.54, "density_g_per_cm3": 6.65, "volume_Å3_per_atom": 30.91, "magnetic_order": "none", "formation_energy_with_spin_orbit_eV_per_atom": -1.715, "band_gap_with_spin_orbit_eV": 0.0, "states_at_fermi_level_with_spin_orbit_per_eV_per_atom": 0.65, "dimensions_of_bonding": 3, "is_polar": false, "nearest_neighbours_Å": {"La–N": 2.67, "La–Te": 3.18}, "neighbours": {"La1": "1 N at 2.81 Å, 5 Te (2 at 3.20, 2 at 3.24 and 1 at 3.47 Å) and 4 La (2 at 3.84 and 2 at 3.91 Å) [LaNTe₅ octahedron, angles 82 to 98°]", "La2": "1 N at 2.67 Å, 5 Te at 3.18 to 3.45 Å and 4 La at 3.77 to 3.91 Å [LaNTe₅ octahedron, angles 79 to 101°]", "N": "6 La (4 at 2.67 and 2 at 2.81 Å)", "Te1": "6 La (4 at 3.19 and 2 at 3.47 Å)", "Te2": "6 La (2 at 3.18 and 4 at 3.20 Å)", "Te3": "6 La (2 at 3.19, 2 at 3.24 and 2 at 3.45 Å)"}, "lowest_mixture_of_other_formulas": [{"formula": "LaTe", "space_group": "Fm-3m", "share_of_atoms": 0.667, "formation_energy_eV_per_atom": -1.842, "structure_is_from": "the Materials Project"}, {"formula": "La2NTe", "space_group": "P4/nmm", "share_of_atoms": 0.333, "formation_energy_eV_per_atom": -1.756, "structure_is_by_analogy": true}], "energy_above_that_mixture_meV_per_atom": 93}, "structure": {"cell": {"a": 7.746, "b": 13.311, "c": 7.629, "beta": 109.39}, "sites": [["La", "4i", 0.2123, 0, 0.7647], ["La", "8j", 0.2113, 0.1426, 0.2128], ["N", "2a", 0, 0, 0], ["Te", "2d", 0, 0.5, 0.5], ["Te", "4g", 0, 0.3366, 0], ["Te", "4h", 0, 0.1833, 0.5]], "relaxed_in": "r²SCAN+rVV10", "before_relaxation": {"source": "a calculated one from the Alexandria database", "space_group": "C2/m", "cell": {"a": 7.786, "b": 13.357, "c": 7.651, "beta": 109.38}, "sites": [["La", "4i", 0.2114, 0, 0.7656], ["La", "8j", 0.211, 0.1422, 0.2124], ["N", "2a", 0, 0, 0], ["Te", "2d", 0, 0.5, 0.5], ["Te", "4g", 0, 0.3366, 0], ["Te", "4h", 0, 0.183, 0.5]]}}, "notes_on_the_results": {"notes": ["Through its 1 N and 5 Te, each La shares edges with 12 La, and corners with 6 La (La–N/Te–La 160 to 180°).", "No lower state came from starting with parallel or opposed spins. The first, coarse run had moments, which died in the relaxation."], "on_the_method": {"known_error": "On compounds with a large volume per atom in our tests, it missed measured formation enthalpies by 0.06 eV per atom and volumes by 1.7% on average. Its competing phases and elements may have used any of our builds. Put on one zero, their energies agreed within 0.13 meV per atom in nine of ten, but about one magnetic run in fifty ended in another state."}}, "run_times": {"relaxation_and_ground_state": ["The learned potential PET-MAD, first guess at the structure, which DFT may not use (12 atoms): 10 s on 4 vCPUs (Intel Xeon).", "r²SCAN+rVV10 single point (12 atoms, 3×3×3 k-mesh, spin-polarised): 30 s on 4 vCPUs (Intel Xeon).", "r²SCAN+rVV10 single point, 11 runs: from 8 s (12 atoms, 96 k-points, light settings) to 24 s (12 atoms, 96 k-points, spin-polarised, light settings) on 16 vCPUs, summing to 3.3 min.", "r²SCAN+rVV10 relaxation, 2 runs (12 atoms, 5×5×5 k-mesh, spin-polarised, 4 steps): 59 to 65 s each on 16 vCPUs (AMD EPYC).", "r²SCAN+rVV10 single point with band energies (12 atoms, 5×5×5 k-mesh, bands at 189 k-points): 22 s on 16 vCPUs (AMD EPYC).", "r²SCAN+rVV10 single point with density of states (12 atoms, 4×4×4 k-mesh, 8×8×8 k-mesh for the density of states): 16 s on 16 vCPUs (Intel Xeon).", "r²SCAN+rVV10+SOC single point with density of states (12 atoms, 4×4×4 k-mesh, 8×8×8 k-mesh for the density of states): 92 s on 16 vCPUs (AMD EPYC).", "Together these used 2.1 vCPU-hours."]}}